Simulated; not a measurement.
{"formula": "La6As2TeS3", "space_group": "C2/m", "property": "Bader charges", "method": {"name": "r²SCAN+rVV10, with Bader's analysis of the density", "program": "our DFT code", "known_error": "In our tests on over 100 crystals, our DFT code's and VASP's mean charges of an element differed by 0.01 e in the median, and by about 0.3 e at most, in perchlorates, where our DFT code's match a calculation with all the electrons."}, "notes": ["A Bader charge is not an oxidation state: in a salt it's usually smaller, and in an alloy it also counts how the atoms share the space.", "Our own script averages the atoms' charges, and gives any maximum of the density on a bond between two like atoms of a non-metal or metalloid to those atoms.", "Electrons between the atoms, as in an electride, count as an atom's unless the density has a maximum there.", "The values leave out spin–orbit coupling."], "values": {"mean_charges_e": {"La": 1.59, "As": -1.78, "Te": -1.36, "S": -1.54}, "mean_basin_volumes_Å3": {"La": 23.2, "As": 34.7, "Te": 39.2, "S": 29.4}}, "structure": {"cell": {"a": 18.666, "b": 4.292, "c": 8.593, "beta": 102.82}, "sites": [["La", "4i", 0.1664, 0, 0.5843], ["La", "4i", 0.1747, 0, 0.0873], ["La", "4i", 0.4999, 0, 0.2725], ["As", "4i", 0.3333, 0, 0.6674], ["Te", "2a", 0, 0, 0], ["S", "2c", 0, 0, 0.5], ["S", "4i", 0.3354, 0, 0.1667]], "relaxed_in": "r²SCAN+rVV10", "starting_structure": "a calculated one from the Alexandria database"}, "ground_state": {"method": "r²SCAN+rVV10", "program": "our DFT code", "energy_above_hull_meV_per_atom": 29, "magnetic_order": "none"}, "run_times": {"this_property": ["Our DFT code, r²SCAN+rVV10 single point with Bader charges (12 atoms, 288 k-points): 26 s on 16 vCPUs (AMD EPYC)."]}}